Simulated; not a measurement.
{"title": "HBr splitting its H–Br bond, from starts over In and O, on bare amorphous InGaZnO₄", "sort": "an etchant's dissociation", "process": "chemical etching, by neutral molecules or atoms in a vacuum, with no ions, light or solvent", "equation": "the surface + HBr(g) → Br (on 2 Zn) + H (on 1 O)", "notation": "A star marks an atom that is bound to the rest of the solid, a dot a dangling bond, and (g) one molecule or atom in the gas.", "surface": "bare amorphous InGaZnO₄.", "molecules": ["HBr, hydrogen bromide"], "series": [{"series": "A molecule parts over two of the surface's atoms (the proton's relay: none; the surface: bare amorphous InGaZnO₄; the atoms to which its halves are drawn: In and O)", "what_changes": "the etchant", "here": "HBr"}, {"series": "A molecule parts over two of the surface's atoms (the etchant: HBr; the proton's relay: none; the atoms to which its halves are drawn: a cation and O)", "what_changes": "the surface and its site", "here": "bare amorphous InGaZnO₄; In and O"}, {"series": "A molecule parts over two of the surface's atoms (the etchant: HBr; the proton's relay: none; the surface: bare amorphous InGaZnO₄; the atoms to which its halves are drawn: In and O; the earlier steps' gas: HBr)", "what_changes": "the number of earlier steps on that atom", "here": "0"}], "method": {"slab": "The slab was cut from a glass that the learned potential PET-MAD-S 1.6 quenched from the melt, and that r²SCAN+rVV10 relaxed to zero stress. Its lower part is held, and carries three split water molecules. That potential placed the water, and annealed the slab, and r²SCAN+rVV10 then chose among several forms. For this record DFT relaxed all but the 49 held atoms of the slab's 93 (Ga₁₂In₁₂Zn₁₂H₆O₅₁), in a periodic cell of 10.83 by 10.76 Å at 88° (1.16 nm²) that is 27.5 Å high.", "dft": "Plane-wave PAW DFT, with a cutoff of 540 eV (around which the plane waves fade out), the Γ point alone, Gaussian smearing of 0.01 eV and a dipole correction. Each gas is one molecule in a box, at the same cutoff. Structures were converged on r²SCAN+rVV10's own forces, to 0.03 eV/Å unless a doubt says otherwise, by our optimiser, in which a learned potential only chooses the next point. Each energy is then a single point with a search for lower electronic states, magnetic ones included. The values in HSE06-D3(BJ), rev-vdW-DF2, RPBE and ωB97M-V are such single points on r²SCAN+rVV10's structures, and not those methods' own minima or saddles. RPBE has no dispersion term, so can put a state that dispersion binds, as it does a large adsorbed molecule, far too high.", "search": "Paths were searched with the potential PET-MAD (PET-MAD-S 1.6, learned from r²SCAN without spin), with D3(BJ) added. From 4 choices of reacting atoms it relaxed 80 poses with the bonds half made, tried to climb from 16 of them to saddles, and drove the bonds from 10 other starts, and found 10 paths, repeats included. The choices were of these sorts: over two bonded atoms; over two atoms that aren't bonded. One of the lowest paths was then tried in DFT. A lower path, or another reaction altogether, may exist. Any barrier between the gas and the path's start wasn't searched for in DFT. Beside those counts, a second search from 39 new starts, with another learned potential, offered DFT no further path.", "zero_point_terms": "They are harmonic, from the vibrations of 8 atoms at and around the reacting bonds, with all the others held."}, "known_errors": ["This sort of step hasn't been checked against measurements. Where 17 saddles from the same search were set against experiments, mostly for small molecules on silicon and metals, r²SCAN+rVV10's energy from the gas was off by 0.38 eV on average (70% of their mean size), and too low in 16.", "In a random 44 steps with a whole barrier, a harder search from another seed moved that by a mean 0.04 eV (3%), and lowered no highest saddle by over 0.05 eV, but in two it found only a barrier 0.3 or 0.5 eV (5 or 48%) higher. Of eight with a partial or stray path, it lowered one by 1.05 eV (75% of those barriers' mean). Of 11 with no barrier, it gave a saddle in one. ", "Energies are electronic ones, extrapolated to no smearing, with no zero-point, thermal or entropy terms and no spin–orbit coupling. They hold for this slab and coverage, and the slab's size wasn't varied for this case."], "doubts": ["This is one patch of 1.2 nm² of one glass, whose sites differ from each other and from other patches'."], "reacting_bonds": {"mechanism_searched": "The molecule's Br is drawn towards In, but may end elsewhere. Its H is drawn towards O, but may end elsewhere.", "site_and_mechanism": "over two bonded atoms", "bonds_to_break": ["Br94–H95"], "pairs_that_the_search_drew_together": ["In63–Br94", "O82–H95"]}, "outcome": "No barrier was found along this path. DFT followed it downhill to the reacted state. It starts 0.17 eV below the reactants apart, with the gas's nearest atom 2.7 Å from one of the surface's.", "values": [{"quantity": "barrier from the path's start to its end", "definition": "No saddle was found, in r²SCAN+rVV10. The other methods didn't test that.", "eV": {"r²SCAN+rVV10": 0.0}}, {"quantity": "reaction energy", "definition": "The energy of the path's end less that of the reactants apart. It's negative where the step releases energy. The product is the minimum in which this path ends, and may not be the lowest.", "eV": {"r²SCAN+rVV10": -2.82, "HSE06-D3(BJ)": -2.88, "rev-vdW-DF2": -2.47, "RPBE": -1.98, "ωB97M-V": -2.86}, "agreement": "The slab's 4 methods with dispersion agree on the sign, and span 0.41 eV, or 15% of r²SCAN+rVV10's value. RPBE, without dispersion, has the same sign as r²SCAN+rVV10.", "zero_point_term_to_add_eV": {"r²SCAN+rVV10": 0.18}}], "notes": ["A separate search over sites and conformers found no product of this equation alone that lies more than 0.05 eV below this path's."], "states": {"about": "All of these are r²SCAN+rVV10's, unless a key names another method. An atom's number is its place in the cell, and a bonded neighbour is any atom within about 1.3 times the sum of the covalent radii, which at a saddle can be a mere contact. Energies count from the surface before the step, with any arriving gas far away. Stiff vibrations are the harmonic ones above 1300 cm⁻¹, of the atoms around the reacting bonds alone. A slab's gap and edges are those of the whole thin slab at its k-points, surface states and underside included, so they aren't the material's own. Where a molecule has no bound empty level, its LUMO is a state of its box. The dipole is the whole cell's, and is positive where its positive end is on top.", "in_order": [{"state": "the surface before the step", "is": "a minimum", "bonded_neighbours_Å": {"In63": "O76 1.98, O82 2.00, O68 2.08, O72 2.29", "O82": "Ga84 1.78, In63 2.00"}, "bader_charges_e": {"In63": 1.84, "O82": -1.18}, "gap_eV": {"r²SCAN+rVV10": 1.96, "HSE06-D3(BJ)": 3.04}, "band_edges_from_the_vacuum_eV": {"r²SCAN+rVV10": {"highest_filled": -7.24, "lowest_empty": -5.28}, "HSE06-D3(BJ)": {"highest_filled": -8.02, "lowest_empty": -4.99}}, "dipole_e_Å": -1.18}, {"state": "the arriving gas", "is": "a molecule of HBr", "lengths_Å": {"Br94–H95": 1.42}, "stiff_vibrations_per_cm": [2637], "bonded_neighbours_Å": {"Br94": "H95 1.42", "H95": "Br94 1.42"}, "bader_charges_e": {"Br94": -0.13, "H95": 0.13}, "homo_lumo_gap_eV": {"r²SCAN+rVV10": 6.8, "HSE06-D3(BJ)": 7.31}}, {"state": "the path's start", "is": "no minimum, but the point from which DFT's free relaxation began, as the potential's search placed it", "energy_eV": -0.17, "lengths_Å": {"Br94–H95": 1.42, "In63–Br94": 4.63, "O82–H95": 2.74}}, {"state": "the path's end", "is": "a minimum", "energy_eV": -2.82, "lengths_Å": {"Br94–H95": 3.78, "In63–Br94": 4.9, "O82–H95": 0.98}, "stiff_vibrations_per_cm": [3473], "bonded_neighbours_Å": {"In63": "O76 1.96, O68 2.01, O82 2.13, O72 2.21", "O82": "H95 0.98, Ga84 1.90, In63 2.13", "Br94": "Zn62 2.44, Zn73 2.53", "H95": "O82 0.98"}, "bader_charges_e": {"In63": 1.86, "O82": -1.24, "Br94": -0.56, "H95": 0.62, "sum over the atoms from the gas": 0.07}, "gap_eV": {"r²SCAN+rVV10": 1.78, "HSE06-D3(BJ)": 2.92}, "dipole_e_Å": -1.11, "other_bonds_since_the_reactants": "Zn62–Br94 and Zn73–Br94 formed"}]}, "structures": {"about": "Positions in Å of the reacting groups and the atoms that hold them, with the vacuum along +z. The minima and saddles are r²SCAN+rVV10's. The slab is periodic in its plane, so two bonded atoms may be printed a cell apart.", "the path's start": "Zn62 -1.82 0.13 15.43; In63 1.94 3.08 16.28; O68 1.36 1.51 15.05; O72 1.20 4.69 14.82; Zn73 0.50 -2.70 15.82; O76 3.90 3.33 16.44; O82 0.50 3.90 17.40; Ga84 -0.08 5.05 16.17; Br94 0.65 1.99 20.59; H95 0.39 3.28 20.07", "the path's end": "Zn62 -1.72 0.13 15.82; In63 2.01 3.01 16.01; O68 1.30 1.43 15.00; O72 1.27 4.70 14.80; Zn73 0.37 -2.36 16.25; O76 3.88 3.45 16.41; O82 0.31 3.67 17.10; Ga84 -0.10 5.12 15.94; Br94 -0.63 -0.68 17.85; H95 -0.37 2.98 16.92"}, "run_times": ["search for the step's paths with the learned potential PET-MAD and D3(BJ) (95 atoms): 1,182 s on 16 vCPUs (AMD EPYC).", "starts for a second search with the learned potential PET-MAD and D3(BJ) (95 atoms): 447 s on 8 vCPUs (AMD EPYC).", "searches for saddles and their ends with a learned potential, and not DFT (95 atoms): 25 s on one shared H100.", "r²SCAN+rVV10 relaxation, with the learned potential PET-MAD choosing the steps, 3 runs (93 to 95 atoms): 37 to 60 s each on 16 vCPUs (AMD EPYC, Intel Xeon).", "r²SCAN+rVV10 single point, with a search for lower electronic states, 5 runs (93 to 95 atoms): 41 to 78 s each on 16 vCPUs (AMD EPYC, Intel Xeon).", "r²SCAN+rVV10 relaxation of a molecule in the DFT code, with the learned potential PET-MAD choosing the steps (2 atoms): 13 s on 8 vCPUs (AMD EPYC).", "r²SCAN+rVV10 single point of a molecule in the DFT code, with a search for lower electronic states (2 atoms): 16 s on 8 vCPUs (AMD EPYC).", "r²SCAN+rVV10 search for saddles and their ends in the DFT code, with the learned potential PET-MAD choosing the steps (95 atoms): 238 s on 16 vCPUs (Intel Xeon).", "search for the lowest product with the learned potential PET-MAD and D3(BJ) (95 atoms): 216 s on 16 vCPUs (AMD EPYC).", "rev-vdW-DF2 single point of a molecule in the DFT code, with a search for lower electronic states (2 atoms): 11 s on 8 vCPUs (AMD EPYC).", "RPBE single point of a molecule in the DFT code, with a search for lower electronic states (2 atoms): 6 s on 8 vCPUs (AMD EPYC).", "HSE06-D3(BJ) single point of a molecule in the DFT code, with a search for lower electronic states (2 atoms): 13 s on 8 vCPUs (AMD EPYC).", "ωB97M-V single point of a molecule in the DFT code, with a search for lower electronic states (2 atoms): 33 s on 8 vCPUs (AMD EPYC).", "rev-vdW-DF2 single point, with a search for lower electronic states, 2 runs (93 to 95 atoms): 37 to 46 s each on 16 vCPUs (AMD EPYC).", "RPBE single point, with a search for lower electronic states, 2 runs (93 to 95 atoms): 21 to 28 s each on 16 vCPUs (AMD EPYC).", "HSE06-D3(BJ) single point, with a search for lower electronic states, 2 runs (93 to 95 atoms): 12 to 16 s each on one H200.", "ωB97M-V single point, with a search for lower electronic states, 2 runs (93 to 95 atoms): 22 to 27 s each on one H200.", "r²SCAN+rVV10 force constants by finite differences in the DFT code, 2 runs (93 to 95 atoms): 241 to 343 s each on 16 vCPUs (AMD EPYC).", "r²SCAN+rVV10 force constants by finite differences in the DFT code (2 atoms): 20 s on 8 vCPUs (AMD EPYC)."]}